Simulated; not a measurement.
{"formula": "CaZn(TeO3)2", "space_group": "C2/c", "property": "large polarons", "method": {"name": "r²SCAN+rVV10, by Fröhlich's model and Feynman's solution of it, from the band masses, the Born charges and the vibrations at Γ, with the response to a field in r²SCAN", "program": "dft", "known_error": "In our tests on six simple semiconductors and halides, the electrons' coupling lay within 20% of the value that follows from measurements in five (listed by Devreese, arXiv:cond-mat/0004497) and was half of it in CuCl (whose measured phonon we took from memory), and holes, edges of d or f bands and compounds of Pb, Bi or Po weren't tested."}, "notes": ["Spin–orbit coupling is left out. Where an edge is made of the levels of Te, other than s levels, it can change that carrier's mass severalfold, and the other values change with the mass.", "Masses are in electron masses, at the polar phonons' energy from each band edge, and α is the Fröhlich coupling. The model leaves out short-range forces, which can trap a carrier whatever its α.", "Here k is in the reciprocal vectors of the cell that is given.", "The remaining notes are on the crystal's structure and ground state.", "The gap in r²SCAN+rVV10 is typically 20 to 30% too narrow, by our tests."], "caution": "Some of these results are doubtful; see the notes after them.", "structure": {"cell": {"a": 8.613, "b": 13.644, "c": 5.803, "beta": 98.61}, "sites": [["Ca", "4e", 0, 0.1579, 0.25], ["Zn", "4e", 0, 0.7512, 0.25], ["Te", "8f", 0.2032, 0.4076, 0.1658], ["O", "8f", 0.0831, 0.2975, 0.0477], ["O", "8f", 0.1528, 0.1621, 0.6237], ["O", "8f", 0.1817, 0.0714, 0.0746]], "relaxed_in": "r²SCAN+rVV10", "starting_structure": "a calculated one from the Alexandria database"}, "values": {"electron_frohlich_coupling": 5.1, "electron_polaron_binding_meV": 251, "electron_polaron_mass_m_e": 11, "hole_frohlich_coupling": 7.68, "hole_polaron_binding_meV": null, "hole_polaron_mass_m_e": null, "mean_longitudinal_polar_phonon_meV": 46}, "ground_state": {"method": "r²SCAN+rVV10", "program": "dft", "energy_above_hull_meV_per_atom": 77, "magnetic_order": "none"}, "notes_on_the_results": {"notes": ["ε∞ is 3.42 and ε₀ is 8.98, and 1/ε∞ − 1/ε₀, as a mean over directions, is 0.180. The longitudinal polar modes that screen most lie between 15 and 100 meV. One mean stands for them only roughly.", "Electrons, at a point near k = (0.27, 1, 0.14): the conductivity mass is 2.5, and α uses ⟨√m⟩² = 2.4. Summed over the polar modes, α is 5.10, and with a mean phonon of 46 meV the length √(ħ/2mω) is 5.9 Å. The polaron is bound by 251 meV, and its mass is 11. So heavy a carrier, with so short a length, may really be a small polaron, which this model doesn't describe.", "Holes, at a point near k = (0.39, 0, −0.47): the conductivity mass is 5.1, and α uses ⟨√m⟩² = 5.5. Summed over the polar modes, α is 7.68, and with a mean phonon of 46 meV the length √(ħ/2mω) is 3.9 Å. The polaron is bound by 422 meV, and its mass is 180. With the band's anisotropy, the coupling adds to the polaron's mass, to first order, as α = 9.39 would in a round band. By direction and band, the masses run from about 2.5 to 16 or more, so one mass stands for them only roughly. The polaron's binding and mass count as no value, since so strongly coupled a carrier may well trap itself and hop, which a large polaron's model doesn't describe.", "Each band within 0.12 eV of an edge is calculated out to 0.4 Å⁻¹ from it, and interpolated smoothly between the calculated directions. The conductivity mass is from the carriers' mean squared speed in those bands, by Boltzmann's weights. Their kT is set to two fifths of the phonons' energy, so that a parabolic band's current would be carried at that energy.", "For the coupling and the range of masses, a band is taken as a parabola in each direction, which understates α and the polaron's mass where it flattens further out. Where it doesn't reach the phonons' energy, the parabola is fitted where it comes nearest to that, and is rough. In the coupling, a split-off band counts by its Boltzmann factor at 300 K, or is left out if it's over 0.04 eV away and flat in some direction. A polaron's mass is the conductivity mass times the factor that Feynman's whole solution gives for the ellipsoid that best fits its band."]}, "run_times": {"this_property": ["r²SCAN+rVV10 finite-difference Γ-point phonons with their ground state (20 atoms, 24 k-points): 3.0 min on 16 vCPUs (Intel Xeon).", "r²SCAN DFPT permittivity and Born charges with their ground state (20 atoms, 24 k-points, further k-points of its own for the field's response): 15 s on 16 vCPUs (AMD EPYC).", "r²SCAN+rVV10 single point with band energies, 2 runs (20 atoms, 24 k-points, bands at 197 k-points): 22 to 28 s each on 16 vCPUs (Intel Xeon).", "r²SCAN+rVV10 single point with band energies, 2 runs (20 atoms, 24 k-points, bands at 1 k-point): 13 to 14 s each on 4 vCPUs (Intel Xeon).", "Together these used 67 vCPU-minutes."]}}